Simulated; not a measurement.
{"formula": "BiInO3", "space_group": "Pna2_1", "property": "point defect", "of": {"defect": "Bi on In's site"}, "method": {"name": "HSE06 supercell at one k-point, with the atoms held where r²SCAN left them after a search in PBEsol, and corrected for its size", "program": "VASP 6.6.1, with our DFT code for the band gap and the permittivities, and pydefect 0.10.1 for the correction", "known_error": "This sort of defect wasn't checked systematically, but donors' levels deeper than 0.1 eV were 0.3 eV from measured ones on average, and anion vacancies' 0.5 eV."}, "notes": ["Charges from +2 to 0 were calculated, in a supercell of 80 atoms whose images lie 11.2 Å apart. There, at one mean-value k-point, away from Γ, VASP relaxed nine defect structures with PBEsol, and then, with r²SCAN, the best at each charge that the defect held. A relaxation stops, often at its first step in the second functional, once it is predicted to gain under 4 meV more in the first or 8 meV in the second, and that gain is counted. One that runs out of steps may have up to 50 meV left. The size correction (after Kumagai and Oba) uses a static permittivity of 18 to 79 by axis.", "Only the nearest neighbours are listed, so longer bonds may be left out.", "In such a compound of Bi, HSE06's gap may be too wide as well as too narrow, and the levels' depths err with it.", "The remaining notes are on the crystal's structure and ground state.", "With spin–orbit coupling a gap in r²SCAN is usually too narrow, so it needn't be nearer the real one than the gap without."], "caution": "Some of these results are doubtful; see the notes after them.", "structure": {"cell": {"a": 5.965, "b": 5.624, "c": 8.436}, "sites": [["Bi", "4a", 0.062, 0.0049, 0], ["In", "4a", 0.0023, 0.5023, 0.2208], ["O", "4a", 0.0457, 0.611, 0.4619], ["O", "4a", 0.1671, 0.163, 0.2254], ["O", "4a", 0.2045, 0.197, 0.6427]], "relaxed_in": "r²SCAN", "starting_structure": "a calculated one from the Materials Project"}, "values": {"host_band_gap_eV": 4.18, "stable_charges": [2, 0], "further_charges_may_be_stable": true, "transition_levels": [{"charges": "+2/0", "above_valence_band_eV": 1.27, "below_conduction_band_eV": 2.91}]}, "ground_state": {"method": "r²SCAN", "program": "our DFT code", "energy_above_hull_meV_per_atom": 29, "magnetic_order": "none"}, "notes_on_the_results": {"notes": ["VASP then ran HSE06 on three of the defect's structures and on the perfect cell, with the atoms held. Those are the states that were stable in r²SCAN or might become so, and the hybrid hasn't tested any other charge. The valence-band top is the perfect cell's highest level, moved by r²SCAN's step from its k-point to the true top, and the gap of 4.2 eV is HSE06's by our DFT code. These values leave out spin–orbit coupling, which narrows the ground state's gap by 0.41 eV.", "As the Fermi level rises through the gap, the defect's charge goes from +2 to 0. (+2/0) lies 1.27 eV above the valence-band top and 2.91 eV below the conduction-band bottom. It takes more than one electron at once (negative U), and there the charge +1 lies 0.19 eV higher. No negative state was found to be stable in the gap.", "Counting from the valence-band top, the study from r²SCAN's energies, in the same gap, has (+2/0) at 1.34 eV.", "At a charge of +2, it has 6 O at 2.11 to 2.20 Å, where In had 6 O at 2.14 to 2.29 Å. At a charge of 0, it has 6 O at 2.29 to 2.39 Å, where In had 6 O at 2.14 to 2.29 Å.", "No run was made at a negative charge, since the search stops where PBEsol shows no level of the defect's own for more electrons, so such a state isn't ruled out.", "The remaining notes are on the crystal's structure and ground state.", "Without spin–orbit coupling, a wide gap in r²SCAN of an oxide of Bi is typically within about 10% of the measured edge of absorption."]}, "run_times": {"this_property": ["Our DFT code, r²SCAN single point (20 atoms, 36 k-points): 16 s on 4 vCPUs (AMD EPYC).", "Our DFT code, HSE06 single point with band energies (20 atoms, 24 k-points, bands at 7 k-points): 2.0 min on 16 vCPUs (AMD EPYC).", "Our DFT code, r²SCAN single point with band energies (20 atoms, 64 k-points, bands at 4 k-points): 19 s on 4 vCPUs (AMD EPYC).", "Our DFT code, r²SCAN DFPT Γ-point phonons, permittivity and Born charges with their ground state (20 atoms, 36 k-points, further k-points of its own for the field's response): 62 s on 16 vCPUs (AMD EPYC).", "pydefect, finite-size charge corrections, 8 runs: 2 to 3 s each on 4 vCPUs (AMD EPYC), summing to 18 s.", "Its runs, timed or not, include those on the perfect crystal, and the semilocal search for the defect's structures."]}}